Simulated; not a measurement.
{"formula": "Y8C4Bi", "space_group": "C2/m", "property": "plasma frequency and Fermi velocity", "method": {"name": "r²SCAN", "program": "The DFT code and BoltzTraP2 26.3.1", "known_error": "In our tests on 28 metals, its plasma frequencies missed the measured ones by 13% in the median and were mostly too high, most of all in the magnets Fe and FeSn, at 1.7 and 2.6 times the measured."}, "notes": ["BoltzTraP2 interpolated the bands from 1580 irreducible k-points. The sums over the Fermi surface are at 300 K, without spin–orbit coupling. The plasma frequency is Drude's, unscreened. All electrons are taken to have one mean free path λ, which isn't calculated. Correlations that make electrons heavier are left out.", "These are the figures of the magnetic order that is given, and can change much with that order.", "The remaining notes are on the crystal's structure and ground state.", "r²SCAN can give a metal moments that are too large, or that the real one lacks, and can choose the wrong order."], "values": {"plasma_frequency_eV": 1.98, "rms_fermi_velocity_1e5_m_per_s": 3.01, "resistivity_times_mean_free_path_1e-16_ohm_m2": 45.2, "lowest_plasma_frequency_eV": 1.4, "highest_plasma_frequency_eV": 2.77, "resistivity_times_mean_free_path_along_best_axis_1e-16_ohm_m2": 26.5, "resistivity_times_mean_free_path_along_worst_axis_1e-16_ohm_m2": 74.3, "spin_polarisation_of_current_percent": 27}, "structure": {"cell": {"a": 17.699, "b": 3.701, "c": 12.469, "beta": 134.35}, "sites": [["Y", "4i", 0.0442, 0, 0.708], ["Y", "4i", 0.3084, 0, 0.9563], ["Y", "4i", 0.3475, 0, 0.6594], ["Y", "4i", 0.3482, 0, 0.392], ["C", "4i", 0.1542, 0, 0.4742], ["C", "4i", 0.3228, 0, 0.1667], ["Bi", "2a", 0, 0, 0]], "relaxed_in": "r²SCAN", "starting_structure": "a calculated one from the Alexandria database"}, "ground_state": {"method": "r²SCAN", "program": "dft", "energy_above_hull_meV_per_atom": 67, "magnetic_order": "ferromagnetic"}, "notes_on_the_results": {"notes": ["The plasma frequency is 2.77 eV along b, 1.48 at 12° from the normal to the bc plane and 1.40 at 12° from c, with a root mean square of 1.98.", "The resistivity times λ is 26.5 × 10⁻¹⁶ Ω m² along b, 66.2 at 13° from the normal to the bc plane and 74.3 at 13° from c, with a harmonic mean of 45.2.", "The mean plasma frequency is 1.58 eV for the majority spin and 1.20 eV for the minority spin, which add in squares. In these sums the two spins have 0.34 and 0.03 states per eV and atom, with root-mean-square velocities of 2.50 and 6.48 × 10⁵ m/s. With one relaxation time, the current's spin polarisation is 27%, in favour of the majority spin."]}, "run_times": {"this_property": ["r²SCAN single point with band energies, 8 runs (13 atoms, 320 k-points, spin-polarised): from 43 s (bands at 88 k-points) to 79 s (bands at 790 k-points) on 16 vCPUs (AMD EPYC), summing to 8.2 min.", "BoltzTraP2, band interpolation and Boltzmann transport, 4 runs (13 atoms): from 3 s (11 bands, 88 irreducible k-points) to 35 s (12 bands, 1,580 irreducible k-points) on 4 vCPUs (AMD EPYC), summing to 48 s.", "Together these used 2.2 vCPU-hours."]}}